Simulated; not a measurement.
{"formula": "Ca2Pd3CuAs4", "space_group": "P-4m2", "property": "relaxed structure and formation energy", "method": {"name": "r²SCAN", "program": "dft", "known_error": "On compounds other than oxides and halides in our tests, it missed measured formation enthalpies by 0.06 eV per atom and volumes by 1.6% on average. Its competing phases and elements may have used any of our builds. Put on one zero, their energies agreed within 0.13 meV per atom in nine of ten, but about one magnetic run in fifty ended in another state."}, "notes": ["A learned potential took the relaxation's first steps, and DFT finished it. No distortion of lower symmetry was looked for, except any that an order of spins or orbitals brings, so the crystal may be unstable against one.", "The hull is built from a list of measured and predicted phases of these elements, in the same method. Most of those were relaxed by a learned potential and then loosely by DFT, which in a few left the potential's cell as it was.", "In our tests the cohesive energies of 22 transition metals missed by 0.4 eV per atom on average, and a compound carries its elements' errors in proportion.", "The states at the Fermi level are averaged over about 0.1 eV.", "A label such as Pd1 counts that element's sites, in the structure's order.", "Our list of phases has no other structure of this formula, so none was compared."], "structure": {"cell": {"a": 4.274, "c": 10.301}, "sites": [["Ca", "2g", 0, 0.5, 0.244], ["Pd", "1a", 0, 0, 0], ["Pd", "2g", 0, 0.5, 0.6296], ["Cu", "1b", 0.5, 0.5, 0], ["As", "1c", 0.5, 0.5, 0.5], ["As", "1d", 0, 0, 0.5], ["As", "2g", 0, 0.5, 0.8674]], "relaxed_in": "r²SCAN", "before_relaxation": {"source": "a calculated one from the Alexandria database", "space_group": "P-4m2", "cell": {"a": 4.263, "c": 10.623}, "sites": [["Ca", "2g", 0, 0.5, 0.24], ["Pd", "1a", 0, 0, 0], ["Pd", "2g", 0, 0.5, 0.6341], ["Cu", "1b", 0.5, 0.5, 0], ["As", "1c", 0.5, 0.5, 0.5], ["As", "1d", 0, 0, 0.5], ["As", "2g", 0, 0.5, 0.8671]]}}, "values": {"formation_energy_eV_per_atom": -0.721, "energy_above_hull_meV_per_atom": 50, "cohesive_energy_eV_per_atom": 3.91, "band_gap_eV": 0.0, "states_at_fermi_level_per_eV_per_atom": 0.31, "unenhanced_sommerfeld_coefficient_mJ_per_K2_per_mol_of_atoms": 0.73, "density_g_per_cm3": 6.73, "volume_Å3_per_atom": 18.81, "magnetic_order": "none", "dimensions_of_bonding": 3, "is_polar": false, "nearest_neighbours_Å": {"Pd–As": 2.45, "Cu–As": 2.54, "Ca–As": 3.23}, "neighbours": {"Ca": "8 As (4 at 3.23 and 4 at 3.39 Å), 6 Pd (4 at 3.29 and 2 at 3.30 Å) and 2 Cu at 3.30 Å [1 more As at 3.88 Å]", "Pd1": "4 As at 2.54 Å and 4 Cu at 3.02 Å [PdAs₄ tetrahedron, angles 107 to 115°]", "Pd2": "5 As (1 at 2.45 and 4 at 2.52 Å) [distorted PdAs₅ square pyramid]", "Cu": "4 As at 2.54 Å and 4 Pd at 3.02 Å [CuAs₄ tetrahedron, angles 107 to 115°]", "As1 and As2": "4 Pd at 2.52 Å, 4 As at 3.02 Å and 4 Ca at 3.39 Å", "As3": "3 Pd (1 at 2.45 and 2 at 2.54 Å), 2 Cu at 2.54 Å and 4 Ca at 3.23 Å"}, "lowest_mixture_of_other_formulas": [{"formula": "CaPd3As2", "space_group": "C2/m", "share_of_atoms": 0.36, "formation_energy_eV_per_atom": -0.775, "structure_is_from": "Alexandria"}, {"formula": "CaCuAs", "space_group": "P6_3/mmc", "share_of_atoms": 0.3, "formation_energy_eV_per_atom": -0.946, "structure_is_from": "the Materials Project"}, {"formula": "PdAs2", "space_group": "Pa-3", "share_of_atoms": 0.18, "formation_energy_eV_per_atom": -0.345, "structure_is_from": "the Materials Project"}, {"formula": "Ca2Pd3As3", "space_group": "Immm", "share_of_atoms": 0.16, "formation_energy_eV_per_atom": -0.917, "structure_is_by_analogy": true}], "energy_above_that_mixture_meV_per_atom": 50}, "notes_on_the_results": {"notes": ["Through its 8 As, Ca shares faces with 4 Ca and 5 Pd, edges with 4 Ca, 2 Pd and 2 Cu, and corners with 4 Ca, 8 Pd and 4 Cu. Through its 4 As, Pd1 shares edges with 4 Ca and 4 Cu, and corners with 8 Ca and 8 Pd (Pd–As–Pd 115 to 123°). Through its 5 As, Pd2 shares faces with 5 Ca, edges with 4 Pd, and corners with 4 Ca, 6 Pd (Pd–As–Pd 116 to 123°) and 2 Cu. Through its 4 As, Cu shares edges with 4 Ca and 4 Pd, and corners with 8 Ca, 4 Pd and 4 Cu (Cu–As–Cu 115°).", "The formation energy is relative to fcc Ca, fcc Pd (ferromagnetic in r²SCAN, unlike the real metal; the moments lower that metal by about 10 meV per Pd atom), fcc Cu and black As (not its usual form).", "No lower state came from starting with parallel spins."]}, "run_times": {"relaxation_and_ground_state": ["The learned potential PET-MAD, first guess at the structure, which DFT may not use (10 atoms): 13 s on 4 vCPUs (AMD EPYC).", "r²SCAN single point, 5 runs (10 atoms): from 13 s (192 k-points, light settings) to 27 s (486 k-points) on 4 vCPUs (AMD EPYC), summing to 97 s.", "r²SCAN relaxation (10 atoms, 196 k-points, 6 steps): 36 s on 4 vCPUs (AMD EPYC).", "r²SCAN single point with band energies (10 atoms, 256 k-points, bands at 126 k-points): 16 s on 16 vCPUs (AMD EPYC).", "Together these used 14 vCPU-minutes."]}}